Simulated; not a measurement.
{"formula": "Mg2NiBr6", "space_group": "C2/m", "property": "Bader charges", "method": {"name": "r²SCAN+U+rVV10 (U = 2.4 eV on Ni), with Bader's analysis of the density", "program": "our DFT code", "known_error": "In our tests on over 100 crystals, our DFT code's and VASP's mean charges of an element differed by 0.01 e in the median, and by about 0.3 e at most, in perchlorates, where our DFT code's match a calculation with all the electrons."}, "notes": ["Sites are numbered by element in the order of the structure's list, and are given only where an element's atoms differ by 0.05 e or more.", "A Bader charge is not an oxidation state: in a salt it's usually smaller, and in an alloy it also counts how the atoms share the space.", "Our own script averages the atoms' charges, and gives any maximum of the density on a bond between two like atoms of a non-metal or metalloid to those atoms.", "The remaining notes are on the crystal's structure and ground state.", "In our tests on five chlorides and bromides, the gap in r²SCAN with a U was up to 1.5 eV too narrow.", "r²SCAN+U+rVV10 can choose the wrong magnetic order, or give one to a crystal that really has none."], "values": {"mean_charges_e": {"Mg": 1.71, "Ni": 1.02, "Br": -0.74}, "charges_of_unlike_sites_e": {"Br1": -0.74, "Br2": -0.86, "Br3": -0.63}, "mean_basin_volumes_Å3": {"Mg": 5.8, "Ni": 11.3, "Br": 34.5}}, "structure": {"cell": {"a": 14.078, "b": 3.767, "c": 9.034, "beta": 106.07}, "sites": [["Mg", "4i", 0.3342, 0, 0.6692], ["Ni", "2a", 0, 0, 0], ["Br", "4i", 0.0287, 0, 0.2937], ["Br", "4i", 0.3033, 0, 0.3639], ["Br", "4i", 0.3706, 0, 0.9735]], "relaxed_in": "r²SCAN+U+rVV10 (U = 2.4 eV on Ni)", "starting_structure": "a calculated one from the Alexandria database"}, "ground_state": {"method": "r²SCAN+U+rVV10", "program": "our DFT code", "energy_above_hull_meV_per_atom": 7, "magnetic_order": "antiferromagnetic"}, "run_times": {"this_property": ["Our DFT code, r²SCAN+U+rVV10 single point with Bader charges (18 atoms, 96 k-points, spin-polarised): 94 s on 16 vCPUs (Intel Xeon)."]}}